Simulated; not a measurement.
{"formula": "Sr2SnO2S2", "space_group": "C2/m", "property": "relaxed structure and formation energy", "method": {"name": "r²SCAN", "program": "dft", "known_error": "On compounds other than oxides and halides in our tests, it missed measured formation enthalpies by 0.06 eV per atom and volumes by 1.6% on average. Its competing phases and elements may have used any of our builds. Put on one zero, their energies agreed within 0.13 meV per atom in nine of ten, but about one magnetic run in fifty ended in another state."}, "notes": ["A learned potential took the relaxation's first steps, and DFT finished it. No distortion of lower symmetry was looked for, except any that an order of spins or orbitals brings, so the crystal may be unstable against one.", "The values with spin–orbit coupling rest on a further run, with no atom moved. All the others leave it out.", "The hull is built from a list of measured and predicted phases of these elements, in the same method. Most of those were relaxed by a learned potential and then loosely by DFT, which in a few left the potential's cell as it was.", "Our list of phases has no other structure of this formula, so none was compared.", "The gap in r²SCAN is typically 20 to 30% too narrow, by our tests."], "structure": {"cell": {"a": 12.135, "b": 3.831, "c": 7.023, "beta": 121.19}, "sites": [["Sr", "4i", 0.1881, 0, 0.7279], ["Sn", "2a", 0, 0, 0], ["O", "4i", 0.1811, 0, 0.075], ["S", "4i", 0.4455, 0, 0.7004]], "relaxed_in": "r²SCAN", "before_relaxation": {"source": "a calculated one from the Alexandria database", "space_group": "C2/m", "cell": {"a": 12.298, "b": 3.864, "c": 7.049, "beta": 121.06}, "sites": [["Sr", "4i", 0.1897, 0, 0.7285], ["Sn", "2a", 0, 0, 0], ["O", "4i", 0.1815, 0, 0.0756], ["S", "4i", 0.446, 0, 0.6998]]}}, "values": {"formation_energy_eV_per_atom": -2.144, "energy_above_hull_meV_per_atom": 65, "cohesive_energy_eV_per_atom": 4.78, "band_gap_eV": 2.91, "gap_is_direct": false, "least_direct_gap_eV": 3.02, "density_g_per_cm3": 4.64, "volume_Å3_per_atom": 19.95, "magnetic_order": "none", "formation_energy_with_spin_orbit_eV_per_atom": -2.141, "band_gap_with_spin_orbit_eV": 2.92, "least_direct_gap_with_spin_orbit_eV": 3.02, "dimensions_of_bonding": 3, "is_polar": false, "nearest_neighbours_Å": {"Sn–O": 1.98, "Sr–O": 2.41, "Sn–S": 2.66}, "neighbours": {"Sr": "3 O (2 at 2.41 and 1 at 2.48 Å) and 5 S (2 at 3.21, 1 at 3.23 and 2 at 3.43 Å)", "Sn": "2 O at 1.98 Å (180° apart) and 4 S at 2.66 Å", "O": "1 Sn at 1.98 Å and 3 Sr (2 at 2.41 and 1 at 2.48 Å)", "S": "2 Sn at 2.66 Å (92° apart) and 5 Sr (2 at 3.21, 1 at 3.23 and 2 at 3.43 Å)"}, "shortest_distances_of_other_pairs_Å": {"Sr–Sn": 3.66, "Sr–Sr": 3.82, "Sn–Sn": 3.83}, "lowest_mixture_of_other_formulas": [{"formula": "SrS", "space_group": "Fm-3m", "share_of_atoms": 0.571, "formation_energy_eV_per_atom": -2.464, "structure_is_from": "the Materials Project"}, {"formula": "SnO2", "space_group": "P4_2/mnm", "share_of_atoms": 0.429, "formation_energy_eV_per_atom": -1.869, "structure_is_from": "the Materials Project"}], "energy_above_that_mixture_meV_per_atom": 65}, "notes_on_the_results": {"notes": ["Through its 3 O and 5 S, Sr shares faces with 3 Sr and 1 Sn, edges with 6 Sr and 3 Sn, and corners with 4 Sr and 4 Sn. Through its 2 O and 4 S, Sn shares faces with 2 Sr, edges with 6 Sr and 2 Sn, and corners with 8 Sr.", "The formation energy is relative to fcc Sr (ferromagnetic in r²SCAN, unlike the real metal; the moments lower that metal by about 8 meV per Sr atom), grey Sn, O₂ molecules and orthorhombic S₈.", "No moments survive from a start with parallel spins.", "The band gap is indirect, from a point near k = (0.1, 0.43, 0) to Γ. The least direct gap lies at the zone-boundary point k = (0.5, 0.5, 0). Here k is in the reciprocal axes of the conventional cell."]}, "run_times": {"relaxation_and_ground_state": ["The learned potential PET-MAD, first guess at the structure, which DFT may not use (7 atoms): 12 s on 4 vCPUs (Intel Xeon).", "r²SCAN single point, 3 runs (7 atoms): from 6 s (45 k-points) to 13 s (288 k-points) on 4 vCPUs (AMD EPYC), summing to 31 s.", "r²SCAN relaxation (7 atoms, 72 k-points, 5 steps): 15 s on 4 vCPUs (AMD EPYC).", "r²SCAN single point with band energies, 3 runs (7 atoms, 72 k-points): from 9 s (bands at 15 k-points) to 14 s (bands at 112 k-points) on 4 vCPUs (AMD EPYC), summing to 33 s.", "r²SCAN+SOC single point with band energies (7 atoms, 45 k-points, bands at 12 k-points): 12 s on 4 vCPUs (AMD EPYC).", "Together these used 6.9 vCPU-minutes."]}}